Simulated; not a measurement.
{"formula": "Ca2Pd4SnSi3", "space_group": "P-4m2", "property": "optical response and colour of a metal", "method": {"name": "r²SCAN", "program": "dft", "known_error": "In our tests on 21 metals, its reflectance near 633 nm missed the measured one by 4 percentage points in the median, but by 19 to 28 in copper, TiN and AuAl₂, and in an earlier test by 38 in VN."}, "notes": ["The spectrum is that of independent particles, without local fields or spin–orbit coupling. The free electrons' damping isn't calculated, but taken as 0.1 eV. The transitions between bands are smeared by 0.1 eV, and their lifetimes, which would smooth peaks and dips, are left out.", "A reflectance is a flat surface's at normal incidence, and the colour is that of its mirror reflection in daylight. They and ε are means over polarisations. The film is free-standing and has that mean ε, and the sunlight is AM1.5G. The sphere is far smaller than the wavelength, and a value for a range is a mean over photon energy.", "The lowest plasmon is taken as the first energy at which ε₁ rises through zero with an ε₂ under 2, or under 5 if that zero is sharp. The strongest peak of energy loss can lie far higher. Over 8 eV ε₁ often grazes zero, so the plasmon can be many eV wide, and another zero could have counted. Its energy hasn't been tested against measurement."], "values": {"unscreened_plasma_energy_of_free_electrons_eV": 5.14, "least_unscreened_plasma_energy_over_polarisations_eV": 3.22, "polarisation_of_plasmon_and_onset": "across c", "lowest_plasmon_eV": 14.32, "interband_onset_eV": null, "reflectance_percent": {"450 nm": 54, "550 nm": 68, "633 nm": 70, "650 nm": 71}, "permittivity_at_633_nm": {"ε1": -12, "ε2": 12}, "interband_ε2": {"0.5 eV": 49, "0.75 eV": 52, "1 eV": 40, "1.25 eV": 28, "1.5 eV": 21, "2 eV": 11, "3 eV": 4.1, "5 eV": 6.8}, "plasmonic_quality_−ε1/ε2_at_633_nm": 1.0, "colour_CIELAB": {"L*": 86, "a*": -2, "b*": 12, "C*": 12}, "sunlight_absorbed_by_an_opaque_piece_percent": 32, "daylight_through_a_10_nm_film_percent": 39, "width_of_hyperbolic_range_eV": 0.0, "absorption_of_a_small_sphere_in_water_um2_per_um3": {"400 to 700 nm": 36, "700 to 1350 nm": 4.2}, "mean_interband_ε2_from_800_to_2500_nm": 37}, "structure": {"cell": {"a": 4.226, "c": 10.391}, "sites": [["Ca", "2g", 0, 0.5, 0.2414], ["Pd", "1a", 0, 0, 0], ["Pd", "1b", 0.5, 0.5, 0], ["Pd", "2g", 0, 0.5, 0.6503], ["Sn", "1c", 0.5, 0.5, 0.5], ["Si", "1d", 0, 0, 0.5], ["Si", "2g", 0, 0.5, 0.8805]], "relaxed_in": "r²SCAN", "starting_structure": "a calculated one from the Alexandria database"}, "ground_state": {"method": "r²SCAN", "program": "dft", "energy_above_hull_meV_per_atom": 60, "magnetic_order": "none"}, "notes_on_the_results": {"notes": ["The free electrons' plasma energy is 5.14 eV (5.9 across c and 3.2 along c). The plasmon is given for light polarised across c, where the crystal conducts best. That polarisation's ε₁ first rises through zero at 3.22 eV, but with an ε₂ of 4.9 that is too damped to count as a plasmon. With such a loss a zero counts only if its width is under a fifth of its energy, and this one's width is 2.56 eV. The lowest zero that is sharp, or has little loss, is the plasmon at 14.32 eV. By axis, the lowest plasmons are: none under 8 eV (a zero at 3.22 eV is too damped) across c and 3.17 eV (a zero at 0.53 eV is too damped) along c.", "Up to 8 eV, the mean ε₂ of the transitions between bands has a local peak of 7.0 at 4.0 eV. For light polarised across c, the ε₂ of the transitions between bands is already over 1 at 0.3 eV, the lowest energy that is looked at, so no onset is given. A clear window, in which it stays under 1 just above the plasmon, is looked for only where the plasmon lies under 5 eV.", "At 633 nm, depending on the polarisation, it reflects 72% across c and 68% along c, a contrast of 4 points.", "Between 0.5 and 5 eV, a small sphere of it in water absorbs with its most prominent peak at 2.90 eV, where its cross-section for each volume is 68 μm² per μm³ and ε is −3.1 + 3.7i for the polarisation that absorbs most. The sphere's plasmon needs ε₁ near −3.5 and a small ε₂.", "From 7.20 eV to 7.63 eV, ε₁ is negative for one polarisation and positive for another, and that is the widest of several such stretches. But to count as hyperbolic it has to be larger in size than ε₂ in both, and no such range is 0.05 eV wide. Within that stretch it comes nearest at 7.40 eV, where ε is −0.62 + 4.9i across c and 0.27 + 4.0i along c."]}, "run_times": {"this_property": ["r²SCAN single point with independent-particle optics (10 atoms, 300 k-points, 75-point k-mesh for the optics, 148 bands, k·p interpolation between the k-points): 60 s on 4 vCPUs (Intel Xeon)."]}}